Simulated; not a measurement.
{"formula": "NaCaRhH6", "space_group": "F-43m", "property": "orbital make-up of the electronic states", "method": {"name": "r²SCAN, with Löwdin's projections of the states", "program": "our DFT code", "known_error": "In our tests on 61 crystals, our DFT code and VASP agreed within 0.05 eV on a centre and 1 point on a share nine times in ten, but another choice of orbitals often changes a share by 10 to 60% of itself, and typically moves a centre by 0.1 eV, or by 0.3 for an early metal's d and 0.7 for a metal's p."}, "notes": ["Our DFT code projects the states on free atoms' orbitals, made orthogonal by Löwdin's method, and our own script averages over energy, so counts and shares are approximate.", "A shell's centre is the mean energy of the middle 80% of its filled states, over all its element's atoms, and its marks are the means around their 10% and 90% points. Its count includes its share of the bonds, so a formally empty shell has one too.", "Energies are from the valence-band top, and states are counted down to −12 eV. A shell may have gaps between its marks, so its centre is a mean and needn't be a level. Weight in a distant band can pull a mark far out, and the centre too.", "The shares of the highest filled and the lowest empty state are means over any states that are degenerate with them. Those within 0.3 eV can differ, since a flatter band nearby can outweigh that state.", "The rest of the states lies in shells that aren't named, such as most elements' outer s, or in no orbital, as between the atoms. Most metals' empty p shells aren't projected on, so their neighbours' counts and shares take in part of that weight.", "The empty d shell of Ca is projected on for the shares, and not for the counts.", "The d shell of Ca is wide enough to take in part of the neighbours' states, so its weight in the filled states can be too high.", "The remaining notes are on the crystal's structure and ground state.", "The gap in r²SCAN is typically 20 to 30% too narrow, by our tests."], "values": {"filled_shells": {"Rh 4d": {"electrons_per_atom": 8.4, "centre_eV": -0.96, "lower_mark_eV": -3.5, "upper_mark_eV": 0.0}, "H 1s": {"electrons_per_atom": 1.3, "centre_eV": -1.73, "lower_mark_eV": -4.1, "upper_mark_eV": -0.1}}, "shares_within_0.3_eV_of_the_valence_band_top_percent": {"Rh 4d": 76, "H 1s": 18, "Ca 3d": 4, "the rest": 1}, "shares_within_0.3_eV_of_the_conduction_band_bottom_percent": {"Rh 4d": 35, "H 1s": 30, "Ca 3d": 28, "the rest": 7}, "shares_of_the_highest_filled_state_percent": {"H 1s": 77, "Ca 3d": 11, "Rh 4d": 9, "the rest": 3}, "shares_of_the_lowest_empty_state_percent": {"Rh 4d": 37, "H 1s": 29, "Ca 3d": 27, "the rest": 7}}, "structure": {"cell": {"a": 7.16}, "sites": [["Na", "4a", 0, 0, 0], ["Ca", "4b", 0.5, 0.5, 0.5], ["Rh", "4c", 0.25, 0.25, 0.25], ["H", "24g", 0.0193, 0.25, 0.25]], "relaxed_in": "r²SCAN", "starting_structure": "a calculated one, made by putting other elements into a structure from the Materials Project or the Crystallography Open Database and relaxing it with the learned potential PET-OMat"}, "ground_state": {"method": "r²SCAN", "program": "our DFT code", "energy_above_hull_meV_per_atom": 0, "magnetic_order": "none"}, "run_times": {"this_property": ["Our DFT code, r²SCAN single point with density of states, 2 runs (9 atoms, 6×6×6 k-mesh, 14×14×14 k-mesh for the density of states): 20 to 23 s each on 4 vCPUs (Intel Xeon).", "Of these, the runs added for the analysis of the shells (methods run: r²SCAN) used 80 vCPU-seconds.", "Of these, the runs added for the analysis of the band edges (methods run: r²SCAN) used 92 vCPU-seconds.", "A calculation may also rest on runs that weren't added for it."]}}